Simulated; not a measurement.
{"formula": "HfTi3N4", "space_group": "Pm-3m", "property": "dilute substitutional solute", "of": {"solute": "B", "on_the_site_of": "N"}, "method": {"name": "r²SCAN supercell, relaxed in a fixed cell and corrected for its strain", "program": "dft", "known_error": "In pure non-magnetic metals, plain r²SCAN missed 22 measured heats of solution by 0.13 eV on average and up to 0.5, 32 changes of volume by 0.6 Å³ and up to 3.8, with transition metals' the worst, and 18 bindings with a vacancy by 0.07 eV and up to 0.2, and all three heats at saturation were 0.3 to 0.7 eV too high; no compound was checked."}, "notes": ["One atom of B took the place of one of N in a supercell of 72 atoms that repeats every 9.7 Å, and the atoms were relaxed in the fixed cell. Each of two unlike sites was calculated.", "No site between the atoms was calculated. Each relaxation kept its starting symmetry, so a lower form with less would have been missed. Zero-point motion and the entropy of vibrations are left out.", "An element's sites are numbered in the order in which the structure lists them.", "The values leave out spin–orbit coupling."], "caution": "The crystal's structure or ground state is in some doubt; see the notes after the results.", "structure": {"cell": {"a": 4.325}, "sites": [["Hf", "1a", 0, 0, 0], ["Ti", "3c", 0, 0.5, 0.5], ["N", "1b", 0.5, 0.5, 0.5], ["N", "3d", 0.5, 0, 0]], "relaxed_in": "r²SCAN", "starting_structure": "an ordered model of a disordered alloy, made by putting other elements into a structure from the Materials Project or the Crystallography Open Database and relaxing it with the learned potential PET-OMat"}, "values": {"replaces": "N", "site": ["N", "1b", 0.5, 0.5, 0.5], "heat_of_solution_from_its_element_eV": -0.81, "chemical_potential_of_the_replaced_atom_for_that_heat_from_its_element_eV": -2.92, "heat_of_solution_at_saturation_eV": 0.38, "change_of_volume_Å3_per_solute_atom": 3.1}, "ground_state": {"method": "r²SCAN", "program": "dft", "energy_above_hull_meV_per_atom": 37, "magnetic_order": "none"}, "notes_on_the_results": {"notes": ["Its heat of solution on N1 is −0.81 eV, counted from α-rhombohedral B (space group R-3m), so dissolving it gives off heat. That is for the growth of the host that favours the solute most, with a chemical potential, counted from the element at 0 K, of −2.92 eV for N, in equilibrium with solid HfN from OQMD and solid Ti₆N₅ from Alexandria. It would be −0.32 eV on N2. At saturation the heat on N1 is 0.38 eV, with chemical potentials, counted from the elements at 0 K, of −1.19 eV for B and −2.92 eV for N, in equilibrium with solid HfN from OQMD, solid TiB₂ from the Materials Project and solid Ti₆N₅ from Alexandria. That heat depends on how stable solid HfN and solid Ti₆N₅ really are, for which only a predicted structure was used. The higher that is, the less dissolves there. The other elements' sites weren't calculated, and may be cheaper. The host lies 37 meV per atom above its competing phases, which set the chemical potentials. Its own atoms' are on average that much higher, and one element's may be several times that, which would shift the heats.", "Relaxing moves the nearest atoms: 6 Ti by under 0.01 Å on average. By the cell's stress and the host's bulk modulus, each atom of B would swell the crystal by 3.1 Å³, or 30% of a mean atom's volume. No moment was put on the solute.", "The remaining notes are on the crystal's structure and ground state.", "Another structure of this formula, one from Alexandria in space group Cmmm, lies 6 meV per atom below the crystal."]}, "run_times": {"this_property": ["Choice of a supercell: 2 s on 16 vCPUs (AMD EPYC).", "r²SCAN single point, 7 runs: from 27 s (8 atoms, 1,944 k-points) to 3.6 min (72 atoms, 6×6×6 k-mesh) on 16 vCPUs (AMD EPYC), summing to 8.8 min.", "r²SCAN relaxation in a fixed cell, 4 runs (72 atoms, 3×3×3 k-mesh): from 26 s (4 steps) to 46 s (5 steps) on 16 vCPUs (AMD EPYC), summing to 2.4 min.", "Together these used 3.0 vCPU-hours.", "Its runs, timed or not, include those on the perfect crystal, but not any shared ones behind its elements' energies and its competing phases."]}}